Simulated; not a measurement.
{"formula": "Cs4Sr3Br10", "space_group": "I4/mmm", "property": "Bader charges", "method": {"name": "r²SCAN+rVV10, with Bader's analysis of the density", "program": "our DFT code", "known_error": "In our tests on over 100 crystals, our DFT code's and VASP's mean charges of an element differed by 0.01 e in the median, and by about 0.3 e at most, in perchlorates, where our DFT code's match a calculation with all the electrons."}, "notes": ["A Bader charge is not an oxidation state: in a salt it's usually smaller, and in an alloy it also counts how the atoms share the space.", "Our own script averages the atoms' charges, and gives any maximum of the density on a bond between two like atoms of a non-metal or metalloid to those atoms.", "The remaining notes are on the crystal's structure and ground state.", "The gap of a halide in r²SCAN+rVV10 is typically 25 to 35% too narrow, by our tests."], "values": {"mean_charges_e": {"Cs": 0.88, "Sr": 1.57, "Br": -0.82}, "mean_basin_volumes_Å3": {"Cs": 43.8, "Sr": 18.3, "Br": 46.0}}, "structure": {"cell": {"a": 5.893, "c": 41.356}, "sites": [["Cs", "4e", 0, 0, 0.3002], ["Cs", "4e", 0, 0, 0.4309], ["Sr", "2a", 0, 0, 0], ["Sr", "4e", 0, 0, 0.1439], ["Br", "4c", 0, 0.5, 0], ["Br", "4e", 0, 0, 0.0715], ["Br", "4e", 0, 0, 0.2153], ["Br", "8g", 0, 0.5, 0.1392]], "relaxed_in": "r²SCAN+rVV10", "starting_structure": "a calculated one from the Alexandria database"}, "ground_state": {"method": "r²SCAN+rVV10", "program": "our DFT code", "energy_above_hull_meV_per_atom": 42, "magnetic_order": "none"}, "notes_on_the_results": {"notes": ["The basins leave out 4% of the cell, where the density is under 0.001 electrons per bohr³."]}, "run_times": {"this_property": ["Our DFT code, r²SCAN+rVV10 single point with Bader charges (17 atoms, 81 k-points): 26 s on 16 vCPUs (Intel Xeon)."]}}